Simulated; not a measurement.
{"formula": "Rb2SnAs2", "space_group": "Ibam", "property": "Bader charges", "method": {"name": "r²SCAN+rVV10, with Bader's analysis of the density", "program": "our DFT code", "known_error": "In our tests on over 100 crystals, our DFT code's and VASP's mean charges of an element differed by 0.01 e in the median, and by about 0.3 e at most, in perchlorates, where our DFT code's match a calculation with all the electrons."}, "notes": ["A Bader charge is not an oxidation state: in a salt it's usually smaller, and in an alloy it also counts how the atoms share the space.", "Our own script averages the atoms' charges, and gives any maximum of the density on a bond between two like atoms of a non-metal or metalloid to those atoms.", "The values leave out spin–orbit coupling.", "The remaining notes are on the crystal's structure and ground state.", "The gap in r²SCAN+rVV10 is typically 20 to 30% too narrow, by our tests."], "values": {"mean_charges_e": {"Rb": 0.77, "Sn": 0.7, "As": -1.12}, "mean_basin_volumes_Å3": {"Rb": 31.9, "Sn": 23.1, "As": 46.3}}, "structure": {"cell": {"a": 7.422, "b": 14.014, "c": 6.904}, "sites": [["Rb", "8j", 0.1599, 0.3548, 0], ["Sn", "4a", 0, 0, 0.25], ["As", "8j", 0.1826, 0.104, 0]], "relaxed_in": "r²SCAN+rVV10", "starting_structure": "a measured one from the Crystallography Open Database"}, "ground_state": {"method": "r²SCAN+rVV10", "program": "our DFT code", "energy_above_hull_meV_per_atom": 0, "magnetic_order": "none"}, "run_times": {"this_property": ["Our DFT code, r²SCAN+rVV10 single point with Bader charges (10 atoms, 135 k-points): 33 s on 4 vCPUs (AMD EPYC)."]}}